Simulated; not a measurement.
{"formula": "MgTaNi14", "space_group": "P4/mmm", "property": "Bader charges", "method": {"name": "r²SCAN, with Bader's analysis of the density", "program": "our DFT code", "known_error": "In our tests on over 100 crystals, our DFT code's and VASP's mean charges of an element differed by 0.01 e in the median, and by about 0.3 e at most, in perchlorates, where our DFT code's match a calculation with all the electrons."}, "notes": ["Sites are numbered by element in the order of the structure's list, and are given only where an element's atoms differ by 0.05 e or more.", "A Bader charge is not an oxidation state: in a salt it's usually smaller, and in an alloy it also counts how the atoms share the space.", "Our own script averages the atoms' charges, and gives any maximum of the density on a bond between two like atoms of a non-metal or metalloid to those atoms.", "Electrons between the atoms, as in an electride, count as an atom's unless the density has a maximum there.", "The values leave out spin–orbit coupling.", "The remaining notes are on the crystal's structure and ground state.", "r²SCAN can give a metal moments that are too large, or that the real one lacks, and can choose the wrong order."], "values": {"mean_charges_e": {"Mg": 1.6, "Ta": 1.29, "Ni": -0.21}, "charges_of_unlike_sites_e": {"Ni1": -0.03, "Ni2": 0.09, "Ni3": -0.02, "Ni4": -0.49, "Ni5": -0.24}, "mean_basin_volumes_Å3": {"Mg": 4.7, "Ta": 12.4, "Ni": 11.6}}, "structure": {"cell": {"a": 5.025, "c": 7.096}, "sites": [["Mg", "1a", 0, 0, 0], ["Ta", "1c", 0.5, 0.5, 0], ["Ni", "1b", 0, 0, 0.5], ["Ni", "1d", 0.5, 0.5, 0.5], ["Ni", "2e", 0, 0.5, 0.5], ["Ni", "2f", 0, 0.5, 0], ["Ni", "8r", 0.251, 0.251, 0.2611]], "relaxed_in": "r²SCAN", "starting_structure": "a calculated one from the Alexandria database"}, "ground_state": {"method": "r²SCAN", "program": "our DFT code", "energy_above_hull_meV_per_atom": 43, "magnetic_order": "ferromagnetic"}, "run_times": {"this_property": ["Our DFT code, r²SCAN single point with Bader charges (16 atoms, 1,176 k-points, spin-polarised): 2.9 min on 16 vCPUs (Intel Xeon)."]}}